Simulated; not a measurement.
{"formula": "HfZrBi4", "space_group": "I422", "property": "electric field gradients and quadrupole couplings", "method": {"name": "r²SCAN+rVV10", "program": "dft", "known_error": "In our tests on 74 crystals, 83 quadrupole couplings of various elements lay typically 10% from the measured ones, and within 25% four times in five, though small ones can be far off."}, "notes": ["The gradients are for atoms at rest. Vzz is the tensor's principal value of largest size. A coupling is the size of eQVzz/h, for the isotope's tabulated quadrupole moment Q (Stone, IAEA, INDC(NDS)-0833, 2021, and for Bi arXiv:2503.19488). The gradients are calculated with harder PAW data than usual, which can change the gradients at elements other than Bi by about a tenth.", "Spin–orbit coupling is left out, which can move the gradients at and beside Hf and Bi. In our tests it moved some heavy elements' by next to nothing, and Bi's in Bi₂Se₃ by over half."], "caution": "Some of these results are doubtful; see the notes after them.", "structure": {"cell": {"a": 7.096, "c": 6.217}, "sites": [["Hf", "2a", 0, 0, 0], ["Zr", "2b", 0, 0, 0.5], ["Bi", "8j", 0.152, 0.652, 0.25]], "relaxed_in": "r²SCAN+rVV10", "starting_structure": "a calculated one from the Open Quantum Materials Database"}, "values": {"sites": {"Hf": {"Vzz_1e21_V_per_m2": -11.5, "asymmetry": 0.0, "isotope": "177Hf", "quadrupole_coupling_size_MHz": 934, "highest_NQR_line_MHz": 200}, "Zr": {"Vzz_1e21_V_per_m2": -4.77, "asymmetry": 0.0, "isotope": "91Zr", "quadrupole_coupling_size_MHz": 20.3, "highest_NQR_line_MHz": 6.1}, "Bi": {"Vzz_1e21_V_per_m2": -45.8, "asymmetry": 0.7, "Vzz_axis": "at right angles to c", "isotope": "209Bi", "quadrupole_coupling_size_MHz": 467, "highest_NQR_line_MHz": 74.7}}}, "ground_state": {"method": "r²SCAN+rVV10", "program": "dft", "energy_above_hull_meV_per_atom": 3, "magnetic_order": "none"}, "notes_on_the_results": {"notes": ["By Löwdin's projections, Bi's p orbital along the axis of Vzz holds 1.24 electrons, and the two across it 1.06 each on average. These counts move charge from anions to cations, so they compare only between sites with like neighbours, and to about 0.03 electron. In our tests an imbalance of under 0.2 electron followed the gradient poorly.", "At Hf and Zr, a coarser mesh of k-points may change the gradient by up to a quarter, or by 0.04 × 10²¹ V/m² where it is small.", "The remaining notes are on the crystal's structure and ground state.", "Spin–orbit coupling takes the ground state's density of states at the Fermi level from 0.23 to 0.41 per eV per atom."]}, "run_times": {"this_property": ["r²SCAN+rVV10 single point with electric field gradients (6 atoms, 14×14×14 k-mesh, 800 eV cutoff): 56 s on 16 vCPUs (AMD EPYC).", "r²SCAN+rVV10 single point with electric field gradients (6 atoms, 11×11×11 k-mesh, 800 eV cutoff): 1.7 min on 4 vCPUs (AMD EPYC).", "r²SCAN+rVV10 single point (6 atoms, 576 k-points): 26 s on 4 vCPUs (AMD EPYC).", "Together these used 24 vCPU-minutes."]}}